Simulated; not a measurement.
{"fragment": "RhCl(CO)2", "formula": "RhC2O2Cl", "covered_by": "CH3*, 6 in the cell, or 6.0 a nm²", "face": "Rh(111)", "about": "Part of a network of reactions for the thermal atomic layer deposition of Rh on itself. The slab was cut from the crystal at rev-vdW-DF2's lattice (a = 3.811 Å), and is 6.6 Å thick, with its lowest 50% of atoms held. In rev-vdW-DF2's tests of this slab with Cl, CO and an adatom, a finer k-mesh than the energies' moved an energy of adsorption by up to 0.01 eV (0.6%), a wider cell (where the site was the same) by 0.04 eV (2.1%), and more held layers by 0.06 eV (3.0%), where the percentages are of those energies' mean size. The clean slab has no moment in rev-vdW-DF2, but r²SCAN+rVV10 has a magnetic state that is 3 meV an atom lower, which isn't used.", "method": "Plane-wave PAW DFT in our DFT code. rev-vdW-DF2 made the structures and vibrations, from starts that learned potentials proposed, and r²SCAN+rVV10, optB88-vdW and RPBE are single points on those structures. optB88-vdW is close kin to rev-vdW-DF2, so their agreement shows little. RPBE has no dispersion, so it binds large fragments too weakly, to the slab and to each other. A star marks what is adsorbed. Energies are electronic, with no zero-point energy unless they say so. PET-MAD ran with D3 dispersion. The slab is Rh64, with its lowest 32 atoms held, in a cell of 1.01 nm² by 27.5 Å, with a dipole correction. Its k-mesh is 2×2 shifted for structures and 3×3 shifted for energies, which are extrapolated from a Gaussian smearing of 0.2 eV. Each energy had a search for lower electronic states. rev-vdW-DF2's also tested for a magnet, and the other methods have spin only where it found one. In a bond or a structure the slab's atoms are marked (s) and the layer's (l), and z is from the slab's highest atom under the layer alone. Atoms count as bonded within 1.22 times the sum of their covalent radii plus 0.1 Å, and hollows of different stacking aren't told apart. Wavenumbers are with the slab held still, so by the reduced mass the stretch of a bond to one of its atoms is too low, by up to about half where that atom is much the lighter. The layer is held still too, so the stretch of a heavy atom's bond to one of its light atoms can be several times too low. The layer's copies are spectators, and whatever the equation names is added to them. Every structure has that same count, which stay whole on the slab but are arranged anew, and its energy is taken against the layer alone, as its own search arranged it, which needn't be the lowest way. What is added can squeeze the spectators into the rest of a small cell, which can cost more than on a wide face at this coverage. Only a metal atom that is added, bare or in a complex, may bond to spectators, and not if one of its ligands is their like. Any other bond to one counts as another species, and so as another step. Whether such a layer would form, or last at a process's temperature, isn't tested here.", "the_layer_alone_in_rev-vdW-DF2": {"copies_by_their_bonds": {"C to 1 Rh": 3, "C to 3 Rh": 3}}, "known_errors": ["Against 9 binding energies of H, O and small molecules on Ru, Rh and Ir, derived from measurements, the mean absolute error was 0.33 eV (29% of the mean size) in rev-vdW-DF2, 0.49 (43%) in r²SCAN+rVV10, 0.33 (29%) in optB88-vdW and 0.29 (25%) in RPBE. In rev-vdW-DF2, all of them were too strong. RPBE's error is mostly that of NH₃ and two alkanes, which it binds too weakly or not at all. In rev-vdW-DF2, 7 differences between them of over 0.2 eV (0.61 on average) were 25% off, and 100% had the right sign. So rev-vdW-DF2 missed our pass mark (0.2 eV and 25%, with differences under 50% off and 85% right in sign). Trends between faces are barely tested. No measured case had a halogen, a precursor or a large ligand, or was on Mo or a compound.", "In all 26 whole reactions that were checked against tabulated enthalpies (of metal halides, carbonyls and RuO₄), all four methods put the way from the gaseous precursor to the film too far uphill, by a mean 1.6 to 1.9 eV a molecule (47% to 57% of the mean size). Their spread doesn't show this error, and how it's shared among the steps is unknown.", "That check is of clean faces. Among spectators only two values were checked, water's binding among O on Ru and CO's barrier to burning among O on Rh (with 0.44 of a layer, against the measured 0.5), and the mean absolute error was 0.18 eV (20% of the mean size) in rev-vdW-DF2, 0.33 (37%) in r²SCAN+rVV10, 0.18 (21%) in optB88-vdW and 0.27 (30%) in RPBE. These are too few for a pass.", "A lower arrangement may exist. A fragment that is no step's reactant has seldom had such a start.", "Of 161 random states and tops on covered faces, a search twice as long from another seed found one lower by over 0.1 eV for 29 (18%), by 1.12 eV at most, and only a higher one for 25. It found one for 1 of the 2 that had none.", "In 14 random cases with no spin in the narrower cells, VASP's r²SCAN+rVV10 gave the saddles' heights over their two ends within 0.008 eV of this program's on average (1.0% of their mean size), and 0.04 eV at worst."], "search": "The learned potential PET-MAD relaxed 56 starts, and then 32 changes to the lowest. The starts brought the free molecule down onto the layer or into a hole in it, or took its poses from the clean face, so a lower form may lie behind a barrier. Another learned potential relaxed the lowest again. DFT relaxed 7 of the proposed structures.", "reaction": "RhCl(CO)2(g) → RhCl(CO)2*", "its_energy_eV": {"covered": {"rev-vdW-DF2": -3.12, "r²SCAN+rVV10": -3.58, "optB88-vdW": -3.13, "RPBE": -0.99, "range": "2.59 eV, 96% of their mean size (0.46 eV without RPBE)", "signs": "agree"}, "clean": {"rev-vdW-DF2": -3.58, "r²SCAN+rVV10": -4.14, "optB88-vdW": -3.53, "RPBE": -1.92}}, "rise_from_the_clean_face_eV": {"rev-vdW-DF2": 0.45, "r²SCAN+rVV10": 0.56, "optB88-vdW": 0.4, "RPBE": 0.93, "range": "0.53 eV, 91% of their mean size (0.16 eV without RPBE)", "signs": "agree"}, "in_rev-vdW-DF2": {"bonded": "Rh to 3 Rh; C to 1 Rh; Cl to 1 Rh", "bonded_on_the_clean_face": "Rh to 3 Rh; C to 1 Rh (×2); Cl to 2 Rh", "bonds_to_the_slab_Å": {"Rh1–Rh(s)": [2.63, 2.69, 2.69], "C2–Rh(s)": [1.97], "Cl6–Rh(s)": [2.4]}, "own_bonds_Å": {"Rh1–C2": 1.99, "C2–O3": 1.19, "Rh1–C4": 1.88, "C4–O5": 1.15, "Rh1–Cl6": 2.37}, "bader_charge_e": -0.51, "bader_charges_e": {"Rh1": 0.37, "C2": 0.79, "O3": -1.12, "C4": 0.97, "O5": -1.11, "Cl6": -0.42}, "work_function_eV": {"the_layer_alone": 4.39, "with_it": 5.04}, "wavenumbers_cm-1": "49 69 77 88 104 136 147 197 243 284 364 405 415 434 454 514 1738 1987", "to_the_nearest_spectators_Å": ["O3–H(l) 2.19", "Cl6–H(l) 2.39", "C2–H(l) 2.72"], "structure_Å": "Rh1 0.00 0.00 2.06; C2 -0.54 1.91 1.97; O3 -0.90 2.69 2.79; C4 1.04 0.41 3.57; O5 1.68 0.73 4.48; Cl6 0.08 -2.36 2.28; Rh(s) -1.42 -0.58 -0.14; Rh(s) -0.13 1.78 0.04; Rh(s) 1.28 -0.56 -0.17; Rh(s) -0.10 -2.90 -0.05; H(l) -1.47 4.64 1.97; H(l) 1.38 -4.36 2.49; H(l) -3.20 1.37 1.96"}, "run_times": ["a search for a fragment's layers with the learned potential PET-MAD (120 atoms): 3,478 s on 16 vCPUs (AMD EPYC).", "anneals by molecular dynamics, and relaxations with a learned potential, and not DFT (88 atoms): 118 s on one shared H100.", "relaxations with a learned potential, and not DFT, 2 runs (88 to 94 atoms): 1 to 5 s each on one shared H100.", "rev-vdW-DF2 relaxation of a slab in our DFT code, 12 runs (88 to 94 atoms): 44 to 543 s each on 16 vCPUs (AMD EPYC, Intel Xeon).", "rev-vdW-DF2 single point on a slab in our DFT code, with a search for lower electronic states, 5 runs (88 to 94 atoms): 33 to 830 s each on 16 vCPUs (AMD EPYC, Intel Xeon).", "a search for a fragment's poses with the learned potential PET-MAD (70 atoms): 605 s on 16 vCPUs (AMD EPYC).", "a search for a fragment's poses among spectators with the learned potential PET-MAD (94 atoms): 643 s on 16 vCPUs (Intel Xeon).", "r²SCAN+rVV10 single point on a slab in our DFT code, with a search for lower electronic states, 3 runs (88 to 94 atoms): 197 to 255 s each on 16 vCPUs (AMD EPYC, Intel Xeon).", "optB88-vdW single point on a slab in our DFT code, with a search for lower electronic states, 3 runs (88 to 94 atoms): 48 to 79 s each on 16 vCPUs (AMD EPYC).", "RPBE single point on a slab in our DFT code, with a search for lower electronic states, 3 runs (88 to 94 atoms): 77 to 93 s each on 16 vCPUs (AMD EPYC, Intel Xeon).", "rev-vdW-DF2 force constants of an adsorbate by finite differences in our DFT code (94 atoms): 937 s on 16 vCPUs (Intel Xeon).", "rev-vdW-DF2 relaxation with a molecule's height held in our DFT code, with the learned potential PET-MAD choosing the steps (94 atoms): 623 s on 16 vCPUs (Intel Xeon)."]}